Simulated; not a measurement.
{"formula": "C14H11LiO4", "space_group": "P-1", "property": "point defect", "of": {"defect": "C vacancy", "site": ["C", "2i", 0.0118, 0.2948, 0.7778]}, "method": {"name": "HSE06 supercell at one k-point, with the atoms held where r²SCAN+rVV10 left them after a search in PBEsol, and corrected for its size", "program": "VASP 6.6.1, with our DFT code for the band gap and the permittivities, and pydefect 0.10.1 for the correction"}, "notes": ["Only the nearest neighbours are listed, so longer bonds may be left out.", "The remaining notes are on the crystal's structure and ground state.", "The gap in r²SCAN+rVV10 is typically 20 to 30% too narrow, by our tests."], "caution": "Some of these results are doubtful; see the notes after them.", "values": {"host_band_gap_eV": 4.44, "stable_charges": [0], "transition_levels": []}, "structure": {"cell": {"a": 5.359, "b": 8.265, "c": 13.14, "alpha": 95.68, "beta": 94.6, "gamma": 95.04}, "sites": [["Li", "2i", 0.2034, 0.0586, 0.0614], ["H", "2i", 0.0467, 0.1635, 0.6307], ["H", "2i", 0.0278, 0.444, 0.9216], ["H", "2i", 0.079, 0.2206, 0.2246], ["H", "2i", 0.1387, 0.3697, 0.3989], ["H", "2i", 0.1622, 0.7743, 0.2094], ["H", "2i", 0.185, 0.6673, 0.4798], ["H", "2i", 0.3712, -0.0054, 0.2929], ["H", "2i", 0.3631, 0.4583, 0.2624], ["H", "2i", 0.4161, 0.7665, 0.0404], ["H", "2i", 0.444, 0.3235, 0.6035], ["H", "2i", 0.4291, 0.1423, 0.4672], ["C", "2i", 0.0118, 0.2948, 0.7778], ["C", "2i", 0.0292, 0.7131, 0.6241], ["C", "2i", 0.0615, 0.7977, 0.7218], ["C", "2i", 0.1288, 0.2608, 0.6884], ["C", "2i", 0.1194, 0.4173, 0.8523], ["C", "2i", 0.2119, 0.7338, 0.5559], ["C", "2i", 0.278, 0.9035, 0.7519], ["C", "2i", 0.3164, 0.9948, 0.857], ["C", "2i", 0.3533, 0.3498, 0.6732], ["C", "2i", 0.3451, 0.5057, 0.8374], ["C", "2i", 0.4277, 0.8398, 0.5855], ["C", "2i", 0.4618, 0.4717, 0.7476], ["C", "2i", 0.461, 0.9234, 0.6832], ["C", "2i", 0.4616, 0.6394, 0.9138], ["O", "2i", 0.1379, 0.9928, 0.9135], ["O", "2i", 0.3388, 0.6643, 0.9958], ["O", "2i", 0.344, 0.2774, 0.0992], ["O", "2i", 0.4673, 0.931, 0.115]], "relaxed_in": "r²SCAN+rVV10", "starting_structure": "a measured one from the Crystallography Open Database"}, "ground_state": {"method": "r²SCAN+rVV10", "program": "our DFT code", "energy_above_hull_meV_per_atom": 153, "magnetic_order": "none"}, "notes_on_the_results": {"notes": ["Charges from +2 to −2 were calculated, in a supercell of 120 atoms whose images lie 9.4 Å apart. There, at one mean-value k-point, away from Γ, VASP relaxed eleven defect structures with PBEsol, and then, with r²SCAN+rVV10, the best at each charge that the defect held. A relaxation stops, often at its first step in the second functional, once it is predicted to gain under 4 meV more in the first or 8 meV in the second, and that gain is counted. One that runs out of steps may have up to 50 meV left. The size correction (after Kumagai and Oba) uses a static permittivity of 2.6 to 4.2 by axis. Of three sites it is on the one that is lowest at a charge of 0, by 0.17 and 3.31 eV in PBEsol. Its other charges were started only there, and on another site its levels may differ. Of the 14 sites that C has, only three were calculated.", "VASP then ran HSE06 on three of the defect's structures and on the perfect cell, with the atoms held. Those are the states that were stable in r²SCAN or might become so, and the hybrid hasn't tested any other charge. The valence-band top is the perfect cell's highest level, moved by r²SCAN's step from its k-point to the true top, and the gap of 4.4 eV is HSE06's by our DFT code.", "The defect is neutral at every Fermi level, with no level found in the gap. No positive state was found to be stable in the gap (though the crossing (+1/0) lies only 0.08 eV inside the valence band). No negative state was found to be stable in the gap.", "Counting from the valence-band top, the study from r²SCAN+rVV10's energies, in the same gap, has (+1/0) at 0.16 eV. Not all of that study's levels are settled.", "At a charge of 0, one H atom nearby moves 2.4 Å, into the empty site, and then has 1 C at 1.11 Å, while one other H atom moves 1.7 Å towards the site, and 3 atoms have between them formed 1 C–H bond of 1.11 Å and 1 C–C bond of 1.49 Å.", "HSE06 often makes so wide a gap too narrow, by a few tenths of an eV or, in the widest, by over 2 eV, so levels may lie further from one edge or both than is given, and one just inside the true gap may be missed.", "The remaining notes are on the crystal's structure and ground state.", "Its volume ends 5% smaller than in the measured structure from which it began. The calculation leaves out thermal and zero-point expansion."], "on_the_method": {"known_error": "This sort of defect wasn't checked systematically, but donors' levels deeper than 0.1 eV were 0.3 eV from measured ones on average, and anion vacancies' 0.5 eV."}}, "run_times": {"this_property": ["Our DFT code, r²SCAN single point, 2 runs (60 atoms): 10 s (18 k-points) and 20 s (80 k-points) on 16 vCPUs (AMD EPYC).", "Our DFT code, r²SCAN single point with band energies, 3 runs (60 atoms, 18 k-points): from 10 s (bands at 15 k-points) to 23 s (bands at 88 k-points) on 16 vCPUs (AMD EPYC), summing to 52 s.", "Our DFT code, HSE06 single point with band energies (60 atoms, 12 k-points, bands at 2 k-points): 2.4 min on 16 vCPUs (AMD EPYC).", "Our DFT code, r²SCAN single point with band energies (60 atoms, 36 k-points, bands at 4 k-points): 9 s on 16 vCPUs (AMD EPYC).", "Our DFT code, r²SCAN DFPT Γ-point phonons, permittivity and Born charges with their ground state (60 atoms, 18 k-points, further k-points of its own for the field's response): 89 s on 16 vCPUs (AMD EPYC).", "pydefect, finite-size charge corrections, 13 runs: 2 to 4 s each on 4 vCPUs, summing to 30 s.", "Its runs, timed or not, include those on the perfect crystal, and the semilocal search for the defect's structures."]}}